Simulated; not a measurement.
{"formula": "La2AuZn3Ge4", "space_group": "P-4m2", "property": "Bader charges", "method": {"name": "r²SCAN, with Bader's analysis of the density", "program": "our DFT code", "known_error": "In our tests on over 100 crystals, our DFT code's and VASP's mean charges of an element differed by 0.01 e in the median, and by about 0.3 e at most, in perchlorates, where our DFT code's match a calculation with all the electrons."}, "notes": ["Sites are numbered by element in the order of the structure's list, and are given only where an element's atoms differ by 0.05 e or more.", "A Bader charge is not an oxidation state: in a salt it's usually smaller, and in an alloy it also counts how the atoms share the space.", "Our own script averages the atoms' charges, and gives any maximum of the density on a bond between two like atoms of a non-metal or metalloid to those atoms.", "Electrons between the atoms, as in an electride, count as an atom's unless the density has a maximum there.", "The values leave out spin–orbit coupling."], "values": {"mean_charges_e": {"La": 1.56, "Au": -0.87, "Zn": 0.07, "Ge": -0.62}, "charges_of_unlike_sites_e": {"Zn1": 0.21, "Zn2": 0.01}, "mean_basin_volumes_Å3": {"La": 22.6, "Au": 23.5, "Zn": 15.3, "Ge": 21.5}}, "structure": {"cell": {"a": 4.422, "c": 10.259}, "sites": [["La", "2g", 0, 0.5, 0.251], ["Au", "1a", 0, 0, 0], ["Zn", "1b", 0.5, 0.5, 0], ["Zn", "2g", 0, 0.5, 0.6249], ["Ge", "1c", 0.5, 0.5, 0.5], ["Ge", "1d", 0, 0, 0.5], ["Ge", "2g", 0, 0.5, 0.8617]], "relaxed_in": "r²SCAN", "starting_structure": "a calculated one from the Alexandria database"}, "ground_state": {"method": "r²SCAN", "program": "our DFT code", "energy_above_hull_meV_per_atom": 24, "magnetic_order": "none"}, "run_times": {"this_property": ["Our DFT code, r²SCAN single point with Bader charges (10 atoms, 432 k-points): 47 s on 4 vCPUs (AMD EPYC)."]}}